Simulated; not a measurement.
{"formula": "Fe2P2O7", "space_group": "P-1", "property": "phonon spectrum", "method": {"name": "harmonic phonons by finite displacements in r²SCAN+U", "program": "Our DFT code for the forces and phonopy 4.13 for the interpolation, with our own scripts for the force constants and sums", "known_error": "In our tests of r²SCAN, 11 of 136 crystals with a measured structure had an imaginary mode, and in 7 crystals whose lowest mode was at 20i to 73i cm⁻¹, VASP's lay within 9 cm⁻¹ of it."}, "notes": ["The force constants are from frozen waves at 8 distinct wavevectors, on a superlattice that is at least 9 Å across.", "The LO–TO splitting is from Born charges and ε∞ found by perturbation theory in our DFT code with PBEsol+U, on the crystal as relaxed in PBEsol+U, with a U of 3.5 eV on Fe, so the longitudinal modes and the highest frequency are less sure than the rest.", "The optical frequencies at Γ are without the shift of the longitudinal modes.", "The zone's boundary is listed only where a wave doubles the cell.", "The dispersion's lines are in the reciprocal axes of the conventional cell, and run from Γ up to the wave that doubles the primitive cell. A point with * is interpolated, which is least sure for the lowest branches, and can make a real mode imaginary. At ζ = 0 the longitudinal modes have their shift for that direction. On a superlattice under 10 Å across, a low mode with * can be off by half or more, as one was in our test of HfVGe. Here the interpolation may well make the lowest modes too soft.", "A negative frequency is an imaginary one.", "Wavevectors q are in the reciprocal axes of the conventional cell.", "The remaining notes are on the crystal's structure and ground state.", "In our tests on oxides, the gap in r²SCAN with a U missed measured ones by 0.5 eV on average, and was about as often too wide as too narrow.", "r²SCAN+U can choose the wrong magnetic order, or give one to a crystal that really has none."], "caution": "Some of these results are doubtful; see the notes after them.", "values": {"has_imaginary_modes": true, "most_imaginary_frequency_cm-1": -45, "most_imaginary_at": "q = (1/2, 1/2, 0)", "highest_frequency_cm-1": 1218, "optical_frequencies_at_gamma_cm-1": [69, 127, 130, 160, 183, 187, 206, 206, 251, 278, 335, 339, 381, 396, 406, 416, 480, 514, 520, 526, 558, 567, 714, 940, 1044, 1056, 1073, 1089, 1102, 1114], "highest_longitudinal_frequency_at_gamma_cm-1": 1209, "frequencies_at_zone_boundary_cm-1": {"q = (1/2, 1/2, 0)": [-45, 89, 115, 120, 142, 152, 176, 182, 195, 223, 225, 232, 261, 322, 332, 365, 394, 411, 415, 431, 519, 551, 562, 566, 575, 708, 945, 1040, 1067, 1090, 1103, 1130, 1154], "q = (1/2, 0, 1/2)": [-33, 101, 120, 123, 127, 158, 176, 180, 208, 227, 243, 258, 266, 303, 328, 343, 379, 414, 431, 433, 514, 537, 548, 566, 601, 708, 949, 1032, 1067, 1087, 1105, 1134, 1159], "q = (1/2, 1/2, 1/2)": [-24, 94, 100, 119, 125, 138, 164, 171, 178, 192, 213, 255, 273, 334, 351, 373, 399, 401, 403, 438, 519, 524, 550, 554, 579, 724, 950, 1035, 1079, 1089, 1098, 1129, 1133], "q = (0, 1/2, 0)": [-15, 89, 116, 124, 130, 152, 182, 186, 194, 235, 243, 250, 257, 306, 316, 344, 396, 431, 437, 448, 513, 516, 559, 582, 601, 705, 960, 1041, 1060, 1086, 1106, 1118, 1188], "q = (0, 0, 1/2)": [25, 89, 89, 125, 132, 151, 182, 182, 187, 211, 226, 233, 247, 324, 353, 358, 395, 427, 435, 460, 515, 516, 547, 577, 605, 708, 961, 1040, 1074, 1088, 1103, 1104, 1176], "q = (0, 1/2, 1/2)": [62, 105, 106, 131, 156, 158, 168, 170, 207, 216, 226, 256, 272, 282, 327, 385, 396, 422, 426, 457, 509, 517, 531, 543, 596, 726, 954, 1039, 1058, 1062, 1111, 1125, 1179], "q = (1/2, 0, 0)": [66, 114, 115, 121, 137, 150, 171, 209, 211, 221, 239, 253, 263, 284, 323, 377, 389, 394, 435, 453, 512, 521, 548, 562, 571, 719, 962, 1029, 1066, 1078, 1083, 1109, 1218]}, "dispersion_cm-1": {"(ζ, 0, 0)": {"ζ = 0": [0, 0, 0, 77, 127, 132, 160, 187, 198, 206, 206, 278, 293, 335, 363, 381, 396, 406, 418, 480, 519, 526, 526, 558, 567, 714, 942, 1044, 1063, 1089, 1102, 1107, 1208], "ζ = 1/4*": [53, 67, 85, 116, 132, 140, 155, 188, 199, 212, 228, 262, 274, 327, 343, 383, 392, 407, 409, 473, 516, 523, 537, 560, 569, 716, 951, 1037, 1068, 1077, 1095, 1109, 1213], "ζ = 1/2": [66, 114, 115, 121, 137, 150, 171, 209, 211, 221, 239, 253, 263, 284, 323, 377, 389, 394, 435, 453, 512, 521, 548, 562, 571, 719, 962, 1029, 1066, 1078, 1083, 1109, 1218]}, "(0, ζ, 0)": {"ζ = 0": [0, 0, 0, 69, 127, 133, 160, 187, 195, 206, 211, 254, 278, 335, 360, 381, 396, 406, 418, 482, 514, 526, 558, 567, 592, 714, 958, 1044, 1056, 1089, 1102, 1104, 1194], "ζ = 1/4*": [40, 57, 73, 124, 130, 136, 166, 175, 201, 210, 224, 248, 273, 327, 332, 370, 395, 414, 430, 468, 513, 521, 558, 574, 598, 709, 959, 1042, 1059, 1088, 1104, 1111, 1191], "ζ = 1/2": [-15, 89, 116, 124, 130, 152, 182, 186, 194, 235, 243, 250, 257, 306, 316, 344, 396, 431, 437, 448, 513, 516, 559, 582, 601, 705, 960, 1041, 1060, 1086, 1106, 1118, 1188]}, "(0, 0, ζ)": {"ζ = 0": [0, 0, 0, 81, 127, 136, 160, 186, 187, 206, 210, 275, 278, 335, 343, 381, 396, 406, 423, 480, 514, 526, 543, 558, 611, 714, 957, 1044, 1073, 1089, 1095, 1102, 1176], "ζ = 1/4*": [42, 56, 75, 111, 123, 134, 161, 182, 196, 199, 221, 252, 271, 332, 344, 371, 393, 416, 431, 471, 514, 522, 545, 567, 609, 711, 959, 1042, 1074, 1089, 1099, 1104, 1176], "ζ = 1/2": [25, 89, 89, 125, 132, 151, 182, 182, 187, 211, 226, 233, 247, 324, 353, 358, 395, 427, 435, 460, 515, 516, 547, 577, 605, 708, 961, 1040, 1074, 1088, 1103, 1104, 1176]}}, "density_of_states": {"bin_width_cm-1": 100, "percent_of_modes": [6, 20, 13, 12, 9, 15, 0, 3, 0, 3, 10, 7, 0], "percent_imaginary": 0.9}, "mean_frequency_cm-1": null, "zero_point_energy_meV_per_atom": null, "vibrational_entropy_J_per_K_mol_atoms": null, "isochoric_heat_capacity_J_per_K_mol_atoms": null}, "structure": {"cell": {"a": 4.502, "b": 5.254, "c": 5.525, "alpha": 103.67, "beta": 97.92, "gamma": 99.14}, "sites": [["Fe", "2i", 0.4825, 0.3184, 0.6994], ["P", "2i", 0.0915, 0.7843, 0.7868], ["O", "1a", 0, 0, 0], ["O", "2i", 0.2125, 0.3812, 0.3699], ["O", "2i", 0.2761, 0.9355, 0.6356], ["O", "2i", 0.2788, 0.6226, 0.9196]], "relaxed_in": "r²SCAN+U (U = 2.5 eV on Fe)", "starting_structure": "a measured one from the Crystallography Open Database"}, "ground_state": {"method": "r²SCAN+U", "program": "our DFT code", "energy_above_hull_meV_per_atom": 0, "magnetic_order": "antiferromagnetic"}, "notes_on_the_results": {"notes": ["There are imaginary modes at 4 of the 8 wavevectors that were calculated. The lowest calculated mode is 45i cm⁻¹ at q = (1/2, 1/2, 0). It has 68% of its kinetic energy on O and 24% on Fe. O moves furthest. So the crystal would distort at 0 K, unless zero-point motion prevents it. Heat can make such a structure stable, which harmonic phonons can't show. The interpolation between the waves goes down to 60i cm⁻¹, which may be its own error.", "The sums over the modes don't count as values, since they need every mode to be real. With every imaginary mode, which is 0.9% of all, taken as a real one of the same size, the sums over the zone give a mean frequency of 480 cm⁻¹, a zero-point energy of 89.2 meV per atom, and at 298 K an entropy of 17.7 and a heat capacity of 16.5 J/(K·mol of atoms). The lowest gap in the spectrum runs from 485 to 506 cm⁻¹.", "The forces are those of its calculated antiferromagnetic order at 0 K.", "The remaining notes are on the crystal's structure and ground state.", "The crystal's relaxation began in space group P1 with 11 atoms in the primitive cell, and ended within 0.03 Å of the higher symmetry of space group P-1."]}, "run_times": {"this_property": ["Our DFT code, r²SCAN+U single point, 163 runs (spin-polarised): from 16 s (22 atoms, 72 k-points) to 1.7 min (44 atoms, 36 k-points) on 16 vCPUs, summing to 1.7 h.", "Our DFT code, PBEsol+U single point, 5 runs (22 atoms, spin-polarised): from 7 s (24 k-points, light settings) to 44 s (180 k-points) on 4 vCPUs, summing to 1.7 min.", "Our DFT code, PBEsol+U search for the lowest filling of the orbitals, 2 runs (22 atoms, 16 k-points, spin-polarised, light settings): 10 to 71 s each on 4 vCPUs (Intel Xeon).", "Our DFT code, PBEsol+U relaxation (22 atoms, 40 k-points, spin-polarised, 6 steps): 19 s on 16 vCPUs (AMD EPYC).", "Our DFT code, PBEsol+U single point with band energies (22 atoms, 180 k-points, bands at 147 k-points, spin-polarised): 36 s on 16 vCPUs (AMD EPYC).", "Our DFT code, PBEsol+U single point with band energies (22 atoms, 180 k-points, bands at 37 k-points, spin-polarised): 4 s on one H100 GPU.", "Our DFT code, PBEsol+U DFPT permittivity and Born charges with their ground state (22 atoms, 40 k-points, spin-polarised): 4.0 min on 16 vCPUs (AMD EPYC).", "phonopy, phonon spectrum and thermal properties from given force constants (11 atoms): 8 s on 4 vCPUs (AMD EPYC).", "phonopy, phonon density of states from given force constants (11 atoms): 4 s on 4 vCPUs (AMD EPYC).", "phonopy, phonon dispersion from given force constants (11 atoms): 2 s on 4 vCPUs (AMD EPYC).", "Together these used 28 vCPU-hours and 4 s of an H100."]}}